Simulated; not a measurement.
{"formula": "K2LiAsF6", "space_group": "Fm-3m", "property": "spin–orbit splittings at the band edges", "method": {"name": "r²SCAN with spin–orbit coupling", "program": "dft", "known_error": "In our tests on 11 semiconductors with no atom heavier than tellurium, r²SCAN's split-off energies were typically 5% under the measured ones (in Carrier and Wei, arXiv:cond-mat/0403409), while its gaps are usually too narrow, and its spin splittings have had only one test against measurement (Sakano et al., arXiv:1205.3005)."}, "notes": ["The bands, and so the gap, were made self-consistent with spin–orbit coupling, with no atom moved.", "The crystal has an inversion, which with time reversal keeps every level twofold, so no band's spins are split.", "The remaining notes are on the crystal's structure and ground state.", "The gap of a halide in r²SCAN is typically 25 to 35% too narrow, by our tests."], "structure": {"cell": {"a": 8.173}, "sites": [["K", "8c", 0.25, 0.25, 0.25], ["Li", "4a", 0, 0, 0], ["As", "4b", 0.5, 0.5, 0.5], ["F", "24e", 0.2492, 0, 0]], "relaxed_in": "r²SCAN", "starting_structure": "a calculated one from the Open Quantum Materials Database"}, "values": {"r²SCAN_gap_without_the_coupling_eV": 5.0, "r²SCAN_gap_with_the_coupling_eV": 4.86, "valence_top_at": "X", "conduction_bottom_at": "Γ", "valence_spin_splitting_meV": 0, "valence_spin_splitting_coefficient_α_eV_Å": 0, "conduction_spin_splitting_meV": 0, "conduction_spin_splitting_coefficient_α_eV_Å": 0}, "ground_state": {"method": "r²SCAN", "program": "dft", "energy_above_hull_meV_per_atom": 76, "magnetic_order": "none"}, "notes_on_the_results": {"notes": ["Without the coupling, neither edge is a threefold level that lies clear of the other bands, so no split-off energy is given.", "The remaining notes are on the crystal's structure and ground state.", "The crystal's relaxation began in space group I4/m with 10 atoms in the primitive cell, and ended within 0.03 Å of the higher symmetry of space group Fm-3m."]}, "run_times": {"this_property": ["r²SCAN+SOC single point with band energies (10 atoms, 4×4×4 k-mesh, with a search for the band edges over many further k-points): 10 s on 16 vCPUs (Intel Xeon)."]}}